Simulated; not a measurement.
{"step": "Si2Cl6* → 2 SiCl3*", "covered_by": "I*, 6 in the cell, or 4.8 a nm²", "face": "tetragonal MoSi₂(112)", "about": "Part of a network of reactions for the thermal atomic layer deposition of MoSi2 on itself. The slab was cut from the crystal at rev-vdW-DF2's lattice (a = 3.215, c = 7.867 Å), and is 8.3 Å thick, with its lowest 57% of atoms held and Si outermost. In rev-vdW-DF2 it had the lowest surface energy of 19 endings of 9 low-index faces that aren't polar, each in its smallest cell, at chemical potentials midway between those of the film's equilibria with its two neighbouring solids. In rev-vdW-DF2's tests of this slab with Cl, CO and an adatom, a finer k-mesh than the energies' moved an energy of adsorption by up to 0.02 eV (1.8%), a wider cell (where the site was the same) by 0.03 eV (2.3%), and more held layers by 0.09 eV (7.4%), where the percentages are of those energies' mean size. Its outer atoms shift off their symmetric places, in patterns that lie within 0.02 eV a cell of one another. The film is taken to be this form of the crystal, though it may grow in another, or be amorphous.", "method": "Plane-wave PAW DFT in our DFT code. rev-vdW-DF2 made the structures and vibrations, from starts that learned potentials proposed, and r²SCAN+rVV10, optB88-vdW and RPBE are single points on those structures. optB88-vdW is close kin to rev-vdW-DF2, so their agreement shows little. RPBE has no dispersion, so it binds large fragments too weakly, to the slab and to each other. A star marks what is adsorbed. Energies are electronic, with no zero-point energy unless they say so. PET-MAD ran with D3 dispersion. The slab is Mo24Si60, with its lowest 48 atoms held, in a cell of 1.24 nm² by 30 Å, with a dipole correction. Its k-mesh is 2×2 shifted for structures and 3×3 for energies, which are extrapolated from a Gaussian smearing of 0.2 eV. Each energy had a search for lower electronic states. rev-vdW-DF2's also tested for a magnet, and the other methods have spin only where it found one. In a bond or a structure the slab's atoms are marked (s) and the layer's (l), and z is from the slab's highest atom under the layer alone. Atoms count as bonded within 1.22 times the sum of their covalent radii plus 0.1 Å, and hollows of different stacking aren't told apart. Wavenumbers are with the slab held still, so by the reduced mass the stretch of a bond to one of its atoms is too low, by up to about half where that atom is much the lighter. The layer is held still too, so the stretch of a heavy atom's bond to one of its light atoms can be several times too low. The layer's copies are spectators, and whatever the equation names is added to them. Every structure has that same count, which stay whole on the slab but are arranged anew, and its energy is taken against the layer alone, as its own search arranged it, which needn't be the lowest way. What is added can squeeze the spectators into the rest of a small cell, which can cost more than on a wide face at this coverage. Only a metal atom that is added, bare or in a complex, may bond to spectators, and not if one of its ligands is their like. Any other bond to one counts as another species, and so as another step. Whether such a layer would form, or last at a process's temperature, isn't tested here. Each reactant and product is at its lowest found, in a cell of its own with the whole layer. But Si2Cl6* was sought by landing the free molecule, so a lower form may lie behind a barrier. A path may pass through such a form, and the values still count from the given one.", "the_layer_alone_in_rev-vdW-DF2": {"copies_by_their_bonds": {"I to 1 Si": 6}}, "search": "The learned potential PET-MAD began 36 scans and 80 guesses with the bonds half made, tried tops in 256 further arrangements of the spectators, and refined the lowest. DFT tried 3 of its lowest paths, and a lower one may exist. Moves between sites, of the spectators too, are taken to be faster than the step.", "known_errors": ["Against 15 barriers of small molecules on Ru, Rh, Ir and NiAl, derived from measurements (three are those of functionals that match molecular beams, one of them RPBE), the mean absolute error was 0.41 eV (46% of the mean size) in rev-vdW-DF2, 0.50 (55%) in r²SCAN+rVV10, 0.35 (39%) in optB88-vdW and 0.16 (18%) in RPBE. On average rev-vdW-DF2 put the 7 from the gas 0.56 eV (77%) too low, the 5 splittings on the surface 0.29 eV (31%) too low and the 3 recombinations 0.28 eV (22%) too high. In rev-vdW-DF2, 29 differences between them of over 0.2 eV (0.87 on average) were 58% off, and 86% had the right sign. So rev-vdW-DF2 missed our pass mark (0.2 eV and 25%, with differences under 50% off and 85% right in sign). RPBE met it. Trends between faces are barely tested. No measured case had a halogen, a precursor or a large ligand, or was on Mo or a silicide.", "That check is of clean faces. Among spectators only two values were checked, water's binding among O on Ru and CO's barrier to burning among O on Rh (with 0.44 of a layer, against the measured 0.5), and the mean absolute error was 0.18 eV (20% of the mean size) in rev-vdW-DF2, 0.33 (37%) in r²SCAN+rVV10, 0.18 (21%) in optB88-vdW and 0.27 (30%) in RPBE. These are too few for a pass.", "A lower arrangement may exist. A fragment that is no step's reactant has seldom had such a start.", "Of 161 random states and tops on covered faces, a search twice as long from another seed found one lower by over 0.1 eV for 29 (18%), by 1.12 eV at most, and only a higher one for 25. It found one for 1 of the 2 that had none.", "In 14 random cases with no spin in the narrower cells, VASP's r²SCAN+rVV10 gave the saddles' heights over their two ends within 0.008 eV of this program's on average (1.0% of their mean size), and 0.04 eV at worst."], "outcome": "The top is a saddle that was converged on DFT's forces, with a negative curvature along its mode. DFT relaxations from its two sides gave the structures before and after it. Those could stop at 0.05 eV/Å, so either may be a shelf and no true minimum.", "top_above_the_reactants_eV": {"covered": {"rev-vdW-DF2": 2.62, "r²SCAN+rVV10": 2.89, "optB88-vdW": 2.75, "RPBE": 5.3, "range": "2.68 eV, 79% of their mean size (0.27 eV without RPBE)"}}, "top_above_the_free_molecule_eV": {"covered": {"rev-vdW-DF2": 2.24, "r²SCAN+rVV10": 2.46, "optB88-vdW": 2.2, "RPBE": 5.52, "range": "3.32 eV, 107% of their mean size (0.26 eV without RPBE)", "signs": "agree"}}, "rates": {"about": "By transition-state theory, at kT/h over the highest in free energy of the top and the two sides, with no tunnelling, diffusion or count of equivalent paths. Where two fragments meet, a constant is per site, and is to be multiplied by both coverages. The adsorbate's atoms vibrate harmonically on a rigid slab, with imaginary modes and those under 50 cm⁻¹ raised to that, which understates the entropy of what is loosely bound. They leave out the layer's own vibrations and the entropy of its arrangements. The products apart have no energy here, so no rise to them is counted.", "°C": [200, 300, 400], "forward": {"rev-vdW-DF2_zero_point_change_to_the_top_eV": -0.04, "rev-vdW-DF2_prefactor_over_the_top_at_300_°C_per_s": "4.3e+11", "log10_rate_constant_per_s": {"rev-vdW-DF2": [-15.9, -11.1, -7.7], "r²SCAN+rVV10": [-18.8, -13.4, -9.7], "optB88-vdW": [-17.2, -12.2, -8.6], "RPBE": [-44.4, -34.6, -27.7], "range": [28.5, 23.5, 20.0], "range_without_RPBE": [2.9, 2.3, 2.0]}}, "from_the_gas": {"about": "Of an ideal gas that is trapped at every collision, and then either leaves or takes this step, on 15 sites a nm². It assumes a free way to where the path begins, which may be a ready hole in the layer, so the real chance may be orders of magnitude lower.", "collisions_per_site_and_s_at_10_Pa": [4900.0, 4500.0, 4100.0], "log10_chance_per_collision_if_the_way_in_is_free": {"rev-vdW-DF2": [-29.3, -25.0, -21.9], "r²SCAN+rVV10": [-31.6, -26.9, -23.5], "optB88-vdW": [-28.9, -24.6, -21.6], "RPBE": [-64.2, -53.8, -46.4], "range": [35.3, 29.2, 24.8], "range_without_RPBE": [2.7, 2.3, 1.9]}}}, "in_rev-vdW-DF2": {"apart": {"Si2Cl6*": "it lies clear of the slab"}, "along_the_path": {"before": {"eV_against_the_top_on_the_structures_mesh": -1.48, "parting_Si2–Si5_Å": 2.34, "bonded": "it lies clear of the slab"}, "top": {"eV_against_the_top_on_the_structures_mesh": 0.0, "parting_Si2–Si5_Å": 2.85, "bonded": "Si to 1 Si"}, "after": {"eV_against_the_top_on_the_structures_mesh": -0.53, "parting_Si2–Si5_Å": 3.76, "bonded": "Si to 1 Si (×2)"}}, "at_the_top": {"bonds_to_the_slab_Å": {"Si2–Si(s)": [2.4]}, "own_bonds_Å": {"Cl1–Si2": 2.1, "Si2–Cl3": 2.17, "Si2–Cl4": 2.07, "Si2–Si5": 2.85, "Si5–Cl6": 2.23, "Si5–Cl7": 2.1, "Si5–Cl8": 2.14}, "bader_charge_e": -0.81, "bader_charges_e": {"Cl1": -0.7, "Si2": 1.88, "Cl3": -0.73, "Cl4": -0.74, "Si5": 1.62, "Cl6": -0.69, "Cl7": -0.71, "Cl8": -0.74}, "work_function_eV": {"the_layer_alone": 5.38, "with_it": 5.66}, "wavenumbers_cm-1": "73i 37 38 52 58 77 88 96 103 116 133 140 172 177 178 204 215 260 306 344 412 474 489 522", "to_the_nearest_spectators_Å": ["Cl8–I(l) 3.36", "Cl3–I(l) 3.40", "Cl6–I(l) 3.53"], "structure_Å": "Cl1 0.00 0.00 4.08; Si2 1.32 0.13 2.47; Cl3 0.94 2.24 2.20; Cl4 3.24 -0.04 3.22; Si5 1.02 -2.68 2.88; Cl6 1.38 -4.77 2.18; Cl7 1.56 -3.04 4.88; Cl8 -1.12 -2.78 2.87; Si(s) 1.41 -0.19 0.08; I(l) -3.97 -3.51 1.27; I(l) 4.19 3.20 2.52; I(l) -1.77 -6.27 2.63"}}, "notes": ["The clean face's top is no saddle.", "In RPBE the reactant lies above the free molecule at this structure, so barriers and rates from that state mean little there."], "notes_on_the_results": {"doubts": ["The top, with the layer, moves an atom of the slab by about 1.2 Å, so it doesn't simply lie on the face as that was cut."]}, "run_times": ["a search for a fragment's layers with the learned potential PET-MAD (102 atoms): 2,400 s on 16 vCPUs (AMD EPYC).", "anneals by molecular dynamics, and relaxations with a learned potential, and not DFT (90 atoms): 137 s on one shared H100.", "relaxations with a learned potential, and not DFT (90 atoms): 2 s on one shared H100.", "rev-vdW-DF2 relaxation of a slab in our DFT code, 5 runs (90 atoms): 58 to 251 s each on 16 vCPUs (AMD EPYC, Intel Xeon).", "rev-vdW-DF2 single point on a slab in our DFT code, with a search for lower electronic states, 4 runs (90 to 98 atoms): 33 to 375 s each on 16 vCPUs (AMD EPYC).", "a search for a fragment's poses with the learned potential PET-MAD (92 atoms): 610 s on 16 vCPUs (AMD EPYC).", "a search for a step's saddles with the learned potential PET-MAD, 2 runs (92 to 98 atoms): 4,203 to 6,041 s each on 16 vCPUs (AMD EPYC).", "a search for a fragment's poses among spectators with the learned potential PET-MAD (98 atoms): 334 s on 16 vCPUs (AMD EPYC).", "rev-vdW-DF2 search for a saddle and its ends in our DFT code, with the learned potential PET-MAD choosing the steps (98 atoms): 887 s on 16 vCPUs (AMD EPYC).", "r²SCAN+rVV10 single point on a slab in our DFT code, with a search for lower electronic states, 2 runs (90 to 98 atoms): 130 to 163 s each on 16 vCPUs (AMD EPYC).", "optB88-vdW single point on a slab in our DFT code, with a search for lower electronic states, 2 runs (90 to 98 atoms): 84 to 95 s each on 16 vCPUs (Intel Xeon).", "RPBE single point on a slab in our DFT code, with a search for lower electronic states, 2 runs (90 to 98 atoms): 42 to 50 s each on 16 vCPUs (AMD EPYC).", "rev-vdW-DF2 force constants of an adsorbate by finite differences in our DFT code, 2 runs (98 atoms): 405 to 410 s each on 16 vCPUs (AMD EPYC)."]}